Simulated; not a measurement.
{"formula": "ZnS", "space_group": "P6_3mc", "property": "pair of antisites", "of": {"defect": "S and Zn on each other's sites", "ends_as": "another defect, in which an exchanged atom lies far from the site that it was given", "charge": 0}, "method": {"name": "r²SCAN supercell, relaxed in a fixed cell", "program": "dft", "known_error": "It wasn't checked against measurement; in seven tests a larger cell changed it by up to 0.34 eV, and may change it by more where the two atoms aren't neighbours or leave their sites."}, "notes": ["Two nearby atoms of unlike elements, from among S and Zn, were exchanged in a supercell of 84 atoms that repeats every 10.1 Å, and all atoms were relaxed in the fixed cell.", "Only the neutral defect was calculated, though in a crystal with a gap a charged one may cost less.", "An element's sites are numbered in the order in which the structure lists them.", "The remaining notes are on the crystal's structure and ground state.", "The gap in r²SCAN is typically 20 to 30% too narrow, by our tests."], "values": {"energy_to_exchange_two_nearby_atoms_eV": 7.63}, "structure": {"cell": {"a": 3.81, "c": 18.689}, "sites": [["Zn", "2a", 0, 0, 0], ["Zn", "2b", "1/3", "2/3", 0.1668], ["Zn", "2b", "1/3", "2/3", 0.8332], ["S", "2a", 0, 0, 0.1251], ["S", "2b", "1/3", "2/3", 0.2916], ["S", "2b", "1/3", "2/3", 0.9581]], "relaxed_in": "r²SCAN", "starting_structure": "a calculated one from the Materials Project"}, "ground_state": {"method": "r²SCAN", "program": "dft", "energy_above_hull_meV_per_atom": 0, "magnetic_order": "none"}, "notes_on_the_results": {"notes": ["The cheapest pair that stays exchanged is S3–Zn2 (5.87 Å), whose exchange takes 7.63 eV.", "The exchanged S ends 1.3 Å from the site that it was given, so the energy is that of what the swap turns into, and not of a plain pair of antisites. The distances that shorten by 0.4 Å or more, to under 3.6 Å, are 1 S–Zn from 3.81 to 2.27 Å, 2 S–Zn from 3.81 to 2.49 Å, 2 Zn–Zn from 3.81 to 3.32 Å, 2 S–Zn from 3.81 to 3.38 Å, 2 S–S from 3.81 to 3.26 Å and 2 S–S from 4.47 to 3.49 Å. Besides, 2 S and 1 Zn move by 0.8 to 1.3 Å.", "The crystal's gap in r²SCAN is 2.73 eV, and the swap leaves 4.0 electrons in it, about 0.4 eV above the valence band, and 2.0 empty states in it, about 2.3 eV above the valence band. Further empty levels lie down to about 0.2 eV under the conduction band.", "A learned potential (PET-OMat) gave DFT its first guesses, and found no other low minimum by pushing the atoms around this pair, leaving aside any in which it goes back. Also relaxed: S1–Zn1 (4.47 Å), 0.04 eV higher; S3–Zn2 (5.45 Å), 0.09 eV higher; S2–Zn1 (4.47 Å), 0.42 eV higher; S2–Zn2 (4.47 Å), 0.51 eV higher; S1–Zn3 (4.47 Å), 0.62 eV higher. S3–Zn2 (3.90 Å), S1–Zn1 (2.34 Å), S3–Zn1 (2.33 Å), S2–Zn3 (2.33 Å), S1–Zn2 (2.33 Å), S2–Zn2 (2.33 Å), S3–Zn3 (2.33 Å) and S3–Zn3 (4.47 Å) don't count, since on relaxing one of the two atoms goes back to its own site, or to another site of its element, or a like atom takes the site that it left. Further pairs were relaxed only with that potential, which can't rule out S3–Zn1 (4.47 Å), S1–Zn2 (4.47 Å) and S2–Zn3 (4.47 Å). The relaxation kept any symmetry that the pair has, which may be all that stops its atoms from going back."]}, "run_times": {"this_property": ["The learned potential PET-OMat, relaxations of a supercell with an antisite pair, 2 runs (84 atoms): 1.7 min (9 defect positions) and 2.4 min (8 defect positions) on 16 vCPUs (AMD EPYC).", "r²SCAN relaxation in a fixed cell, 18 runs (84 atoms, 4 k-points): from 32 s (5 steps) to 2.8 min (29 steps) on 16 vCPUs (AMD EPYC), summing to 20 min.", "r²SCAN single point, 36 runs (84 atoms): from 25 s (4 k-points, spin-polarised) to 58 s (12 k-points) on 16 vCPUs (AMD EPYC), summing to 23 min.", "r²SCAN single point, 2 runs (12 atoms): 10 s (28 k-points) and 20 s (84 k-points) on 4 vCPUs (AMD EPYC).", "Together these used 13 vCPU-hours.", "Its runs, timed or not, include those on the perfect crystal."]}}